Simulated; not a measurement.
{"formula": "LiBaAgGeS4", "space_group": "I-4", "property": "band gap", "method": {"name": "HSE06, without phonons or spin–orbit coupling, but for the values that name the coupling", "program": "dft", "known_error": "In our tests on 80 compounds of Cu or Ag, HSE06 missed the measured gap by 0.35 eV on average, and was usually too narrow."}, "notes": ["Coordinates of k are in the reciprocal axes of the conventional cell."], "structure": {"cell": {"a": 6.73, "c": 8.157}, "sites": [["Li", "2a", 0, 0, 0], ["Ag", "2b", 0, 0, 0.5], ["Ba", "2c", 0, 0.5, 0.25], ["Ge", "2d", 0, 0.5, 0.75], ["S", "8g", 0.1832, 0.3025, 0.9068]], "relaxed_in": "r²SCAN", "starting_structure": "a calculated one from the Open Quantum Materials Database"}, "values": {"band_gap_eV": 2.55, "gap_type": "direct", "valence_top_at": "zone-boundary point k = (0, 0, 1)", "conduction_bottom_at": "zone-boundary point k = (0, 0, 1)", "least_direct_gap_eV": 2.55, "band_gap_with_spin_orbit_eV": 2.55}, "ground_state": {"method": "r²SCAN", "program": "dft", "energy_above_hull_meV_per_atom": 0, "band_gap_eV": 1.84, "magnetic_order": "none"}, "notes_on_the_results": {"notes": ["Spin–orbit coupling doesn't change the gap in r²SCAN on this structure, and so is taken not to change HSE06's."]}, "run_times": {"this_property": ["HSE06 single point (8 atoms, 4×4×4 k-mesh): 16 s on 16 vCPUs (Intel Xeon).", "r²SCAN+SOC single point with band energies (8 atoms, 4×4×4 k-mesh, with a search for the band edges over many further k-points): 44 s on 16 vCPUs (Intel Xeon).", "Together these used 16 vCPU-minutes.", "Of these, the runs added for a study of the band edges with spin–orbit coupling (methods run: r²SCAN+SOC) used 12 vCPU-minutes.", "A calculation may also rest on runs that weren't added for it."]}}